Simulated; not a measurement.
{"material": "Pm-3m PdCu₃(100) on P6/mmm SrAg₅(11-21)", "family": "joints between two conductors", "design": {"substrate": "SrAg5", "film": "PdCu3", "fit": 1}, "method": "One abrupt interface between two stoichiometric slabs in vacuum, at 0 K, with the film strained to the substrate. Indices are on the axes of each space group's standard setting. Each crystal was relaxed beforehand in r²SCAN+rVV10 in VASP. The learned potential PET-MAD ranked its faces and endings, and with D3 chose the arrangement, and but for magnetic metals and some other magnets set the film's thinning and inner displacements and each slab's far face, which DFT holds as they are. r²SCAN+rVV10 in our DFT code (PAW, 480 eV, dipole correction) relaxed up to 6 Å on each side of the interface, and the same atoms of each slab alone, for up to three pairs of endings. The values are those of the pair with the highest work of separation less the cost of its two cuts, which is the potential's less what the bare slabs gain in DFT.", "check_against_measurements": {"summary": "The works were compared with published values for 30 pairs. The 6 pairs of solid elements, whose values rest on estimated surface energies, were 0.27 J/m² off (root mean square), but the 24 of a metal on a carbide, nitride or boride, mostly measured as liquid drops and then raised by 28% (the median by which the solid metals' calculated surface energies exceed their liquids' measured surface tensions), were 1.3 J/m² too high on average, and their differences hardly beat predicting none (1.15 against 1.26 J/m²). The work functions of 41 faces, nearly all of elements, were 0.31 eV off, and 0.11 eV too low on average. Works between other compounds, and the distance, are unchecked. About a fifth of the library was added after this comparison: most of its magnets, ordered alloys and semimetals, every crystal of over 24 atoms, and those with Pr, Nd or a noble gas.", "properties": {"work of separation": {"bar": "missed, with an error in a change of 1.18 J/m², against a bar of 0.45 and 1.44 for predicting no change", "least_change_taken_as_resolved": "1.45 J/m²"}, "contact potential": {"bar": "missed, with an error in a change of 0.41 eV, against a bar of 0.30 and 0.82 for predicting no change", "least_change_taken_as_resolved": "0.45 eV"}}}, "warnings": ["Nothing tests how far the two crystals would react in time, or whether this interface could be grown. Other faces, endings or oxygen contents can give very different values."], "substrate": {"formula": "SrAg5", "space_group": "P6/mmm", "lattice_lengths_A": [5.697, 5.697, 4.548], "face": "(11-21)", "cells_in_the_ending": 1, "outer_planes_before_relaxing": "Ag, SrAg₄ at 1.2 Å, Ag at 2.4 Å", "on_the_relaxed_bare_face": "each element's outermost atom lies at a depth of 0.0 Å for Ag and 0.9 Å for Sr", "bare_work_function_eV": 3.7}, "film": {"formula": "PdCu3", "space_group": "Pm-3m", "lattice_lengths_A": [3.665, 3.665, 3.665], "face": "(100)", "cells_in_the_ending": 1, "outer_planes_before_relaxing": "PdCu, Cu₂ at 1.8 Å", "on_the_relaxed_bare_face": "each element's outermost atom lies at a depth of 0.0 Å for Pd and 0.1 Å for Cu", "note": "The lattice lengths are the unstrained crystal's, and the bare levels the strained film's.", "bare_work_function_eV": 4.96}, "fit": "4 cells of PdCu₃(100) on 1 of SrAg₅(11-21), with [001] along [1-213], in 53.0 Å² and 94 atoms; the film is strained by +3.5% and −4.8% in the plane and +0.8% along its normal", "values": {"work_of_separation_J_per_m2": 2.55, "shortest_distance_across_A": 2.59, "contact_potential_eV": 1.25}, "standard_errors": {"work_of_separation_J_per_m2": 0.06, "contact_potential_eV": 0.14, "shortest_distance_across_A": 0.02}, "definitions": {"work_of_separation_J_per_m2": "The energy to part the interface into two relaxed slabs, with the film still strained.", "shortest_distance_across_A": "The shortest distance between an atom of the substrate and one of the film.", "contact_potential_eV": "The film's work function less the substrate's, on the bare faces that join.", "standard_errors": "Rough allowances for tied endings, a field in a slab, charge in r²SCAN's bands or a semimetal's gap on the k-mesh. They aren't statistical, and leave out the method's own error."}, "search": ["the learned potential PET-MAD, with D3's dispersion, relaxed 32 placings of 4 pairs of endings, and has a work of separation of 2.63 J/m² for this one", "SrAg₅ ends, before relaxing and in one cell of its face, in Ag, SrAg₄ at 1.2 Å, Ag at 2.4 Å", "PdCu₃ ends, before relaxing and in one cell of its face, in PdCu, Cu₂ at 1.8 Å"], "other_endings": ["in the same DFT with SrAg₅ ending in SrAg₄, Ag at 1.2 Å, SrAg₄ at 2.4 Å, which ranks 0.01 J/m² behind: contact potential +1.35 eV and work of separation 2.55 J/m², with a bare work function of 3.61 eV for SrAg₅ and Cu–Ag nearest across (its joined cell's furthest atom, of Cu, moved 0.32 Å)", "in the same DFT with PdCu₃ ending in Cu₂, PdCu at 1.8 Å, which ranks 0.12 J/m² behind: contact potential +0.97 eV and work of separation 2.42 J/m², with a bare work function of 4.68 eV for PdCu₃ and Cu–Ag nearest across (its joined cell's furthest atom, of Ag, moved 0.95 Å)", "another pair of endings ties with the first, in this ranking or in the potential's alone, so its values could have come first"], "bonding": "shortest distance across 2.59 Å (Cu–Ag, the film's atom first); contacts within 1.17 times their covalent radii and 0.7 Å of both atoms' shortest: Cu–Ag 17.0 per nm² at 2.59–3.18 Å, Pd–Ag 17.0 per nm² at 2.67–3.00 Å, Pd–Sr 3.8 per nm² at 3.02–3.08 Å, Cu–Sr 3.8 per nm² at 3.06–3.27 Å", "structure": {"cell_A": [[7.29, 0.0, 0.0], [-0.612, 7.264, 0.0], [0.0, 0.0, 38.4]], "symbols": "Sr Ag Ag Ag Ag Ag Sr Ag Ag Ag Ag Ag Sr Ag Ag Ag Ag Ag Sr Ag Ag Ag Ag Ag Sr Ag Ag Ag Ag Ag Cu Cu Pd Cu Cu Cu Pd Cu Cu Cu Pd Cu Cu Cu Pd Cu Cu Cu Pd Cu Cu Cu Pd Cu Cu Cu Pd Cu Cu Cu Pd Cu Cu Cu Pd Cu Cu Cu Pd Cu Cu Cu Pd Cu Cu Cu Pd Cu Cu Cu Pd Cu Cu Cu Pd Cu Cu Cu Pd Cu Cu Cu Pd Cu", "substrate_atoms": 30, "positions_from_the_learned_potential_A": [[5.65, 1.51, 6.98], [2.83, 6.17, 6.88], [0.76, 3.92, 6.88], [5.33, 5.02, 6.94], [2.12, 1.53, 6.94], [0.31, 6.41, 8.05], [2.86, 4.07, 9.3], [0.63, 1.62, 9.31], [5.11, 6.5, 9.31], [3.18, 0.42, 9.27], [6.52, 4.06, 9.27], [5.37, 1.76, 10.47], [0.0, 6.7, 11.68], [5.06, 4.28, 11.68], [2.84, 1.86, 11.68], [0.31, 3.07, 11.68], [3.64, 6.7, 11.68], [2.49, 4.41, 12.86], [5.17, 1.94, 13.89], [2.22, 7.01, 14.06], [-0.13, 4.47, 14.05], [4.69, 5.68, 14.15], [1.4, 2.1, 14.1], [-0.39, 7.05, 15.23], [2.13, 4.74, 16.24], [-0.08, 2.25, 16.47], [4.31, 7.15, 16.55], [2.35, 1.0, 16.58], [6.06, 4.85, 16.64], [4.45, 2.7, 16.8], [4.06, 6.63, 31.52], [2.39, 4.81, 31.52], [2.23, 6.63, 29.73], [4.21, 4.82, 29.72], [4.06, 6.63, 27.89], [2.39, 4.82, 27.89], [2.24, 6.63, 26.07], [4.21, 4.82, 26.07], [4.06, 6.63, 24.23], [2.39, 4.82, 24.23], [2.24, 6.63, 22.4], [4.21, 4.82, 22.42], [4.07, 6.61, 20.57], [2.39, 4.81, 20.56], [2.27, 6.59, 18.68], [4.23, 4.8, 18.73], [0.41, 6.63, 31.52], [6.03, 4.81, 31.52], [5.88, 6.63, 29.73], [0.56, 4.82, 29.72], [0.41, 6.63, 27.89], [6.03, 4.82, 27.89], [5.88, 6.63, 26.07], [0.57, 4.82, 26.07], [0.42, 6.63, 24.23], [6.04, 4.82, 24.23], [5.89, 6.63, 22.42], [0.57, 4.82, 22.4], [0.42, 6.63, 20.57], [6.0, 4.85, 20.59], [5.9, 6.67, 18.69], [0.52, 4.85, 18.85], [4.36, 3.0, 31.52], [2.69, 1.18, 31.52], [2.54, 3.0, 29.73], [4.52, 1.18, 29.72], [4.36, 3.0, 27.89], [2.69, 1.18, 27.89], [2.54, 3.0, 26.07], [4.52, 1.18, 26.07], [4.37, 3.0, 24.23], [2.7, 1.18, 24.23], [2.55, 3.0, 22.41], [4.52, 1.18, 22.39], [4.32, 3.03, 20.57], [2.68, 1.18, 20.57], [2.46, 3.02, 18.67], [4.51, 1.17, 18.9], [0.72, 3.0, 31.52], [6.34, 1.18, 31.52], [6.18, 3.0, 29.73], [0.87, 1.18, 29.72], [0.72, 3.0, 27.89], [6.34, 1.18, 27.89], [6.19, 3.0, 26.07], [0.87, 1.18, 26.07], [0.72, 3.0, 24.23], [6.34, 1.18, 24.23], [6.18, 3.01, 22.39], [0.88, 1.18, 22.42], [0.74, 2.99, 20.6], [6.36, 1.16, 20.6], [6.22, 2.99, 18.83], [0.89, 1.15, 18.82]], "relaxed_positions_A": [[5.65, 1.51, 6.98], [2.83, 6.17, 6.88], [0.76, 3.92, 6.88], [5.33, 5.02, 6.94], [2.12, 1.53, 6.94], [0.31, 6.41, 8.05], [2.86, 4.07, 9.3], [0.63, 1.62, 9.31], [5.11, 6.5, 9.31], [3.18, 0.42, 9.27], [6.52, 4.06, 9.27], [5.37, 1.76, 10.47], [0.0, 6.7, 11.68], [5.06, 4.28, 11.68], [2.84, 1.86, 11.68], [0.31, 3.07, 11.68], [3.64, 6.7, 11.68], [2.48, 4.42, 12.85], [5.16, 1.92, 13.92], [2.21, 7.0, 14.06], [-0.13, 4.46, 14.06], [4.69, 5.67, 14.15], [1.41, 2.1, 14.09], [-0.39, 7.06, 15.23], [2.12, 4.74, 16.26], [-0.06, 2.28, 16.48], [4.3, 7.12, 16.57], [2.37, 1.02, 16.57], [6.05, 4.86, 16.66], [4.45, 2.71, 16.82], [4.05, 6.63, 31.57], [2.38, 4.82, 31.57], [2.23, 6.63, 29.79], [4.21, 4.82, 29.78], [4.05, 6.63, 27.95], [2.39, 4.82, 27.94], [2.24, 6.63, 26.13], [4.21, 4.82, 26.13], [4.06, 6.63, 24.28], [2.39, 4.82, 24.28], [2.24, 6.62, 22.43], [4.21, 4.82, 22.45], [4.07, 6.6, 20.58], [2.4, 4.81, 20.57], [2.26, 6.6, 18.7], [4.23, 4.81, 18.76], [0.41, 6.63, 31.57], [6.03, 4.82, 31.57], [5.88, 6.63, 29.79], [0.56, 4.82, 29.78], [0.41, 6.63, 27.95], [6.03, 4.82, 27.94], [5.88, 6.63, 26.13], [0.57, 4.82, 26.13], [0.41, 6.63, 24.28], [6.03, 4.82, 24.28], [5.88, 6.63, 22.44], [0.57, 4.82, 22.43], [0.43, 6.63, 20.59], [6.0, 4.84, 20.61], [5.91, 6.65, 18.72], [0.53, 4.85, 18.88], [4.36, 3.0, 31.57], [2.69, 1.18, 31.57], [2.54, 3.0, 29.79], [4.51, 1.18, 29.78], [4.36, 3.0, 27.95], [2.69, 1.18, 27.94], [2.54, 3.0, 26.13], [4.52, 1.18, 26.13], [4.36, 3.0, 24.28], [2.69, 1.18, 24.28], [2.54, 3.01, 22.45], [4.51, 1.18, 22.42], [4.33, 3.03, 20.59], [2.69, 1.18, 20.61], [2.48, 3.01, 18.71], [4.51, 1.17, 18.9], [0.71, 3.0, 31.57], [6.33, 1.18, 31.57], [6.18, 3.0, 29.79], [0.87, 1.18, 29.78], [0.72, 3.0, 27.95], [6.34, 1.18, 27.94], [6.19, 3.0, 26.13], [0.87, 1.18, 26.13], [0.72, 3.0, 24.28], [6.34, 1.18, 24.28], [6.18, 3.01, 22.43], [0.88, 1.18, 22.45], [0.74, 2.99, 20.62], [6.36, 1.17, 20.62], [6.22, 3.0, 18.84], [0.88, 1.16, 18.83]], "largest_force_eV_per_A": 0.022}, "run_times": ["structure search with the learned potential PET-MAD and D3 (94 atoms): 134 s on 16 vCPUs (AMD EPYC).", "r²SCAN+rVV10 relaxation of a slab in our DFT code, 7 runs (30 to 94 atoms): 45 to 177 s each on 16 vCPUs (AMD EPYC, Intel Xeon).", "r²SCAN+rVV10 single point of a slab in our DFT code, 7 runs (30 to 94 atoms): 86 to 1,184 s each on 16 vCPUs (Intel Xeon)."]}